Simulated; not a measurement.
{"material": "amorphous Si₀.₆Mg₀.₄O₀.₉₇N₀.₄₂ on GaN", "family": "amorphous insulators on GaN and silicon carbide", "design": {"channel": "GaN", "host": "Si", "guest": "Mg", "share": 0.4, "nitrogen": 0.3}, "what": "one periodic stack of amorphous Si₀.₆Mg₀.₄O₀.₉₇N₀.₄₂ and GaN(0001), with two interfaces", "formula": "Ga120Mg23H18N146O61Si34", "method": "Quenched from the melt with the learned potential PET-MAD, and partly relaxed in r²SCAN with the channel's inner planes held. The barriers use this stack's line-up, HSE06 edges for the channel, and dielectric-dependent PBE0 edges for the vibrating glass. The channel is two mirrored halves, whose backs are capped with hydrogen and face each other across a gap.", "check_against_measurements": {"summary": "Barriers for holes were compared with 18 photoemission values from three groups, mostly of simple oxides on GaN. A change of insulator within one group's values was 0.63 eV off, against 1.03 eV for predicting no change, but among the metal oxides alone it was hardly better than predicting no change. Barriers for electrons failed the same check (1.6 eV off, no better than no change), and oxynitrides, the interface's own dipole and the other properties are unchecked.", "properties": {"barrier for holes": {"bar": "missed, with an error in a change of 0.63 eV, where 0.5 was allowed and predicting no change gives 1.03", "least_change_taken_as_resolved": "0.65 eV"}}, "failed": {"barrier for electrons": "an error in a change of 1.63 eV, against a bar of 0.50 and 1.60 for predicting no change"}}, "known_limit": "Against 12 measured cases on GaN and SiC, ten of this method's conduction edges were within about 0.8 eV, as often high as low. MgO's was about 3 eV too low, and that of an oxide of Al and Ti 1.5 eV too high. So a change in the barrier for electrons between insulators was no better than predicting none.", "caveats": ["By our own rule, a cell is partly crystallised if its cations' strongest Bragg peak is over half a perfect crystal's. Glassy ones have 0.15 to 0.4 of it, and some lie between.", "The hybrid's gaps of these glasses can miss those of real films by about 2 eV either way. Silica's is 9.9 eV against a measured 8.9 (Afanas'ev and Stesmans, 2000), and MgO's barriers on GaN are 2.3 eV for holes and 0.1 for electrons, against a measured 1.2 and 2.8 (Supardan and colleagues, 2019)."], "against_photoemission": "This very pair wasn't compared. In the check's SiO₂ on GaN, the barrier for holes is within 0.1 eV of the median of 2 series of measurements (whose values span 1.2 eV). Nitrogen moves the valence edge, and this design may miss by another amount.", "quench_ps": 13.8, "partly_crystallised": false, "strongest_bragg_peak_of_the_cations": 0.189, "barriers_ev": {"electrons": 2.914, "holes": 0.139}, "r2scan_gap_at_one_k_point_ev": 1.066, "largest_force_left_ev_angstrom": 0.062, "structure_from_learned_potential": {"lattice_angstrom": [[9.567, 5.524, 0.0], [-9.567, 5.524, 0.0], [0.0, 0.0, 47.736]], "sites_fractional": [["Ga", 0.9919, 0.5118, 0.5885], ["Ga", 0.1652, 0.8356, 0.5865], ["Ga", 0.9987, 0.9984, 0.588], ["Ga", 0.1622, 0.335, 0.5816], ["Ga", 0.3225, 0.6692, 0.5912], ["Ga", 0.3384, 0.1691, 0.5872], ["Ga", 0.4948, 0.4952, 0.588], ["Ga", 0.6617, 0.8362, 0.5874], ["Ga", 0.4978, 0.0006, 0.585], ["Ga", 0.6697, 0.3356, 0.5872], ["Ga", 0.8256, 0.6664, 0.5861], ["Ga", 0.8289, 0.1668, 0.5871], ["N", 0.1633, 0.6685, 0.5734], ["N", 0.3331, 0.0041, 0.5725], ["N", 0.1666, 0.1685, 0.5752], ["N", 0.3296, 0.504, 0.576], ["N", 0.4926, 0.8281, 0.5743], ["N", 0.5005, 0.3356, 0.5735], ["N", 0.6568, 0.6676, 0.5748], ["N", 0.8333, 0.9998, 0.5746], ["N", 0.6655, 0.166, 0.5729], ["N", 0.8288, 0.5038, 0.5719], ["N", 0.9957, 0.8327, 0.5742], ["N", 0.9956, 0.3384, 0.5762], ["Ga", 0.1666, 0.6669, 0.5333], ["Ga", 0.3335, 0.0005, 0.5324], ["Ga", 0.167, 0.1653, 0.5328], ["Ga", 0.335, 0.5032, 0.5333], ["Ga", 0.4986, 0.8319, 0.5334], ["Ga", 0.5009, 0.3338, 0.5331], ["Ga", 0.6655, 0.6669, 0.5334], ["Ga", 0.8332, 0.9994, 0.5334], ["Ga", 0.6662, 0.1669, 0.5327], ["Ga", 0.8329, 0.5003, 0.5324], ["Ga", 0.9996, 0.8325, 0.5332], ["Ga", 0.9974, 0.3344, 0.5331], ["N", 0.0, 0.5, 0.52], ["N", 0.1667, 0.8333, 0.52], ["N", 0.0, 0.0, 0.52], ["N", 0.1667, 0.3333, 0.52], ["N", 0.3333, 0.6667, 0.52], ["N", 0.3333, 0.1667, 0.52], ["N", 0.5, 0.5, 0.52], ["N", 0.6667, 0.8333, 0.52], ["N", 0.5, 0.0, 0.52], ["N", 0.6667, 0.3333, 0.52], ["N", 0.8333, 0.6667, 0.52], ["N", 0.8333, 0.1667, 0.52], ["Ga", 0.0, 0.5, 0.479], ["Ga", 0.1667, 0.8333, 0.479], ["Ga", 0.0, 0.0, 0.479], ["Ga", 0.1667, 0.3333, 0.479], ["Ga", 0.3333, 0.6667, 0.479], ["Ga", 0.3333, 0.1667, 0.479], ["Ga", 0.5, 0.5, 0.479], ["Ga", 0.6667, 0.8333, 0.479], ["Ga", 0.5, 0.0, 0.479], ["Ga", 0.6667, 0.3333, 0.479], ["Ga", 0.8333, 0.6667, 0.479], ["Ga", 0.8333, 0.1667, 0.479], ["N", 0.1667, 0.6667, 0.4655], ["N", 0.3333, 1.0, 0.4655], ["N", 0.1667, 0.1667, 0.4655], ["N", 0.3333, 0.5, 0.4655], ["N", 0.5, 0.8333, 0.4655], ["N", 0.5, 0.3333, 0.4655], ["N", 0.6667, 0.6667, 0.4655], ["N", 0.8333, 1.0, 0.4655], ["N", 0.6667, 0.1667, 0.4655], ["N", 0.8333, 0.5, 0.4655], ["N", 0.0, 0.8333, 0.4655], ["N", 1.0, 0.3333, 0.4655], ["Ga", 0.1667, 0.6667, 0.4245], ["Ga", 0.3333, 1.0, 0.4245], ["Ga", 0.1667, 0.1667, 0.4245], ["Ga", 0.3333, 0.5, 0.4245], ["Ga", 0.5, 0.8333, 0.4245], ["Ga", 0.5, 0.3333, 0.4245], ["Ga", 0.6667, 0.6667, 0.4245], ["Ga", 0.8333, 1.0, 0.4245], ["Ga", 0.6667, 0.1667, 0.4245], ["Ga", 0.8333, 0.5, 0.4245], ["Ga", 0.0, 0.8333, 0.4245], ["Ga", 1.0, 0.3333, 0.4245], ["N", 0.0, 0.5, 0.4111], ["N", 0.1667, 0.8333, 0.4111], ["N", 0.0, 0.0, 0.4111], ["N", 0.1667, 0.3333, 0.4111], ["N", 0.3333, 0.6667, 0.4111], ["N", 0.3333, 0.1667, 0.4111], ["N", 0.5, 0.5, 0.4111], ["N", 0.6667, 0.8333, 0.4111], ["N", 0.5, 0.0, 0.4111], ["N", 0.6667, 0.3333, 0.4111], ["N", 0.8333, 0.6667, 0.4111], ["N", 0.8333, 0.1667, 0.4111], ["Ga", 0.0, 0.5, 0.3701], ["Ga", 0.1667, 0.8333, 0.3701], ["Ga", 0.0, 0.0, 0.3701], ["Ga", 0.1667, 0.3333, 0.3701], ["Ga", 0.3333, 0.6667, 0.3701], ["Ga", 0.3333, 0.1667, 0.3701], ["Ga", 0.5, 0.5, 0.3701], ["Ga", 0.6667, 0.8333, 0.3701], ["Ga", 0.5, 0.0, 0.3701], ["Ga", 0.6667, 0.3333, 0.3701], ["Ga", 0.8333, 0.6667, 0.3701], ["Ga", 0.8333, 0.1667, 0.3701], ["N", 0.1667, 0.6667, 0.3567], ["N", 0.3333, 1.0, 0.3567], ["N", 0.1667, 0.1667, 0.3567], ["N", 0.3333, 0.5, 0.3567], ["N", 0.5, 0.8333, 0.3567], ["N", 0.5, 0.3333, 0.3567], ["N", 0.6667, 0.6667, 0.3567], ["N", 0.8333, 1.0, 0.3567], ["N", 0.6667, 0.1667, 0.3567], ["N", 0.8333, 0.5, 0.3567], ["N", 0.0, 0.8333, 0.3567], ["N", 1.0, 0.3333, 0.3567], ["H", 0.3333, 1.0, 0.3354], ["H", 0.1667, 0.1667, 0.3354], ["H", 0.3333, 0.5, 0.3354], ["H", 0.5, 0.8333, 0.3354], ["H", 0.6667, 0.6667, 0.3354], ["H", 0.6667, 0.1667, 0.3354], ["H", 0.8333, 0.5, 0.3354], ["H", 0.0, 0.8333, 0.3354], ["H", 1.0, 0.3333, 0.3354], ["Ga", 0.0078, 0.5039, 0.9973], ["Ga", 0.1671, 0.8346, 0.0026], ["Ga", 0.9999, 0.994, 0.9988], ["Ga", 0.1606, 0.3199, 0.9966], ["Ga", 0.3348, 0.6696, 0.0028], ["Ga", 0.3328, 0.1643, 0.997], ["Ga", 0.5012, 0.5034, 0.0058], ["Ga", 0.6642, 0.825, 0.0012], ["Ga", 0.5037, 0.9977, 0.005], ["Ga", 0.6683, 0.3295, 0.0007], ["Ga", 0.8384, 0.668, 0.9975], ["Ga", 0.8362, 0.1647, 0.9997], ["N", 0.1686, 0.6677, 0.0152], ["N", 0.3375, 0.0042, 0.0131], ["N", 0.168, 0.1605, 0.0132], ["N", 0.3288, 0.4957, 0.0117], ["N", 0.5005, 0.8308, 0.0165], ["N", 0.4987, 0.3321, 0.0118], ["N", 0.6729, 0.662, 0.0146], ["N", 0.8331, 0.996, 0.0124], ["N", 0.6718, 0.1663, 0.015], ["N", 0.8359, 0.4998, 0.0111], ["N", 0.9978, 0.8299, 0.0141], ["N", 0.0013, 0.3327, 0.0122], ["Ga", 0.166, 0.6662, 0.0551], ["Ga", 0.3332, 0.0011, 0.0546], ["Ga", 0.1668, 0.1658, 0.0537], ["Ga", 0.3306, 0.4986, 0.0545], ["Ga", 0.5001, 0.8327, 0.0561], ["Ga", 0.4993, 0.3311, 0.0544], ["Ga", 0.6694, 0.6674, 0.0553], ["Ga", 0.8341, 0.0002, 0.0539], ["Ga", 0.6688, 0.1672, 0.0553], ["Ga", 0.835, 0.5012, 0.0532], ["Ga", 0.9989, 0.833, 0.0545], ["Ga", 0.0004, 0.3339, 0.0534], ["N", 0.0, 0.5, 0.0678], ["N", 0.1667, 0.8333, 0.0678], ["N", 0.0, 0.0, 0.0678], ["N", 0.1667, 0.3333, 0.0678], ["N", 0.3333, 0.6667, 0.0678], ["N", 0.3333, 0.1667, 0.0678], ["N", 0.5, 0.5, 0.0678], ["N", 0.6667, 0.8333, 0.0678], ["N", 0.5, 0.0, 0.0678], ["N", 0.6667, 0.3333, 0.0678], ["N", 0.8333, 0.6667, 0.0678], ["N", 0.8333, 0.1667, 0.0678], ["Ga", 0.0, 0.5, 0.1088], ["Ga", 0.1667, 0.8333, 0.1088], ["Ga", 0.0, 0.0, 0.1088], ["Ga", 0.1667, 0.3333, 0.1088], ["Ga", 0.3333, 0.6667, 0.1088], ["Ga", 0.3333, 0.1667, 0.1088], ["Ga", 0.5, 0.5, 0.1088], ["Ga", 0.6667, 0.8333, 0.1088], ["Ga", 0.5, 0.0, 0.1088], ["Ga", 0.6667, 0.3333, 0.1088], ["Ga", 0.8333, 0.6667, 0.1088], ["Ga", 0.8333, 0.1667, 0.1088], ["N", 0.1667, 0.6667, 0.1222], ["N", 0.3333, 1.0, 0.1222], ["N", 0.1667, 0.1667, 0.1222], ["N", 0.3333, 0.5, 0.1222], ["N", 0.5, 0.8333, 0.1222], ["N", 0.5, 0.3333, 0.1222], ["N", 0.6667, 0.6667, 0.1222], ["N", 0.8333, 1.0, 0.1222], ["N", 0.6667, 0.1667, 0.1222], ["N", 0.8333, 0.5, 0.1222], ["N", 0.0, 0.8333, 0.1222], ["N", 1.0, 0.3333, 0.1222], ["Ga", 0.1667, 0.6667, 0.1632], ["Ga", 0.3333, 1.0, 0.1632], ["Ga", 0.1667, 0.1667, 0.1632], ["Ga", 0.3333, 0.5, 0.1632], ["Ga", 0.5, 0.8333, 0.1632], ["Ga", 0.5, 0.3333, 0.1632], ["Ga", 0.6667, 0.6667, 0.1632], ["Ga", 0.8333, 1.0, 0.1632], ["Ga", 0.6667, 0.1667, 0.1632], ["Ga", 0.8333, 0.5, 0.1632], ["Ga", 0.0, 0.8333, 0.1632], ["Ga", 1.0, 0.3333, 0.1632], ["N", 0.0, 0.5, 0.1766], ["N", 0.1667, 0.8333, 0.1766], ["N", 0.0, 0.0, 0.1766], ["N", 0.1667, 0.3333, 0.1766], ["N", 0.3333, 0.6667, 0.1766], ["N", 0.3333, 0.1667, 0.1766], ["N", 0.5, 0.5, 0.1766], ["N", 0.6667, 0.8333, 0.1766], ["N", 0.5, 0.0, 0.1766], ["N", 0.6667, 0.3333, 0.1766], ["N", 0.8333, 0.6667, 0.1766], ["N", 0.8333, 0.1667, 0.1766], ["Ga", 0.0, 0.5, 0.2176], ["Ga", 0.1667, 0.8333, 0.2176], ["Ga", 0.0, 0.0, 0.2176], ["Ga", 0.1667, 0.3333, 0.2176], ["Ga", 0.3333, 0.6667, 0.2176], ["Ga", 0.3333, 0.1667, 0.2176], ["Ga", 0.5, 0.5, 0.2176], ["Ga", 0.6667, 0.8333, 0.2176], ["Ga", 0.5, 0.0, 0.2176], ["Ga", 0.6667, 0.3333, 0.2176], ["Ga", 0.8333, 0.6667, 0.2176], ["Ga", 0.8333, 0.1667, 0.2176], ["N", 0.1667, 0.6667, 0.231], ["N", 0.3333, 1.0, 0.231], ["N", 0.1667, 0.1667, 0.231], ["N", 0.3333, 0.5, 0.231], ["N", 0.5, 0.8333, 0.231], ["N", 0.5, 0.3333, 0.231], ["N", 0.6667, 0.6667, 0.231], ["N", 0.8333, 1.0, 0.231], ["N", 0.6667, 0.1667, 0.231], ["N", 0.8333, 0.5, 0.231], ["N", 0.0, 0.8333, 0.231], ["N", 1.0, 0.3333, 0.231], ["H", 0.3333, 1.0, 0.2524], ["H", 0.1667, 0.1667, 0.2524], ["H", 0.3333, 0.5, 0.2524], ["H", 0.5, 0.8333, 0.2524], ["H", 0.6667, 0.6667, 0.2524], ["H", 0.6667, 0.1667, 0.2524], ["H", 0.8333, 0.5, 0.2524], ["H", 0.0, 0.8333, 0.2524], ["H", 1.0, 0.3333, 0.2524], ["O", 0.2222, 0.3029, 0.7641], ["Mg", 0.2347, 0.1413, 0.8784], ["Mg", 0.6497, 0.7032, 0.9317], ["O", 0.2436, 0.5212, 0.9128], ["Mg", 0.926, 0.1039, 0.9295], ["Si", 0.4412, 0.4219, 0.8854], ["Mg", 0.3367, 0.5325, 0.8321], ["O", 0.1216, 0.6749, 0.6748], ["N", 0.7146, 0.8773, 0.7783], ["N", 0.122, 0.9362, 0.6769], ["N", 0.0572, 0.5398, 0.9597], ["N", 0.0136, 0.9879, 0.959], ["Si", 0.9383, 0.1834, 0.7268], ["O", 0.713, 0.5728, 0.7605], ["O", 0.6722, 0.0753, 0.6681], ["O", 0.7823, 0.523, 0.6696], ["Mg", 0.1842, 0.3894, 0.6814], ["O", 0.5381, 0.8025, 0.6967], ["Si", 0.1084, 0.7953, 0.8395], ["O", 0.5192, 0.0874, 0.7284], ["O", 0.1626, 0.8274, 0.9643], ["Si", 0.1644, 0.4099, 0.888], ["Mg", 0.5517, 0.1863, 0.6453], ["Si", 0.6443, 0.4096, 0.7474], ["N", 0.4208, 0.8156, 0.7713], ["O", 0.4632, 0.2929, 0.891], ["Mg", 0.6284, 0.6675, 0.6457], ["Mg", 0.3178, 0.0032, 0.7415], ["Mg", 0.4353, 0.1529, 0.9193], ["Si", 0.4839, 0.6433, 0.7048], ["O", 0.2689, 0.6509, 0.8138], ["N", 0.9816, 0.5686, 0.6255], ["O", 0.0088, 0.3227, 0.7476], ["O", 0.1213, 0.1129, 0.9133], ["O", 0.0341, 0.8182, 0.9135], ["O", 0.0541, 0.9059, 0.8468], ["Mg", 0.1831, 0.0326, 0.8097], ["Si", 0.6317, 0.471, 0.6853], ["O", 0.8378, 0.7007, 0.9583], ["O", 0.9404, 0.1003, 0.7991], ["O", 0.5347, 0.5623, 0.9035], ["N", 0.4843, 0.3681, 0.7596], ["Mg", 0.6575, 0.7482, 0.8106], ["Si", 0.8194, 0.5953, 0.8378], ["O", 0.8313, 0.8489, 0.9164], ["O", 0.2814, 0.164, 0.7242], ["N", 0.2143, 0.82, 0.7226], ["N", 0.533, 0.8411, 0.9176], ["N", 0.4695, 0.5869, 0.7931], ["Si", 0.1152, 0.586, 0.6464], ["O", 0.5593, 0.1761, 0.8338], ["N", 0.2592, 0.8867, 0.8197], ["Si", 0.5407, 0.5427, 0.7653], ["Si", 0.3143, 0.2326, 0.7552], ["Mg", 0.1465, 0.1219, 0.6941], ["O", 0.7762, 0.635, 0.624], ["Si", 0.1828, 0.8442, 0.899], ["Si", 0.5074, 0.8308, 0.9524], ["O", 0.4853, 0.4782, 0.8522], ["Si", 0.3407, 0.862, 0.6382], ["Si", 0.885, 0.2069, 0.8787], ["Mg", 0.8911, 0.7024, 0.7856], ["N", 0.5259, 0.8928, 0.8173], ["Si", 0.1608, 0.142, 0.9466], ["O", 0.81, 0.1593, 0.959], ["Si", 0.957, 0.2297, 0.8171], ["N", 0.2843, 0.6882, 0.6304], ["O", 0.0265, 0.9932, 0.6263], ["N", 0.5723, 0.5825, 0.6847], ["O", 0.6485, 0.0837, 0.7749], ["Mg", 0.5333, 0.9681, 0.6985], ["O", 0.3104, 0.5593, 0.7002], ["O", 0.3749, 0.1952, 0.6259], ["O", 0.26, 0.2854, 0.663], ["O", 0.2697, 0.3451, 0.883], ["O", 0.6555, 0.4129, 0.7142], ["O", 0.551, 0.9726, 0.8696], ["N", 0.2101, 0.8886, 0.6245], ["Si", 0.5948, 0.9244, 0.7836], ["O", 0.469, 0.4749, 0.6275], ["O", 0.775, 0.1531, 0.7247], ["O", 0.3394, 0.7288, 0.9634], ["O", 0.9536, 0.1828, 0.8501], ["N", 0.7048, 0.3469, 0.625], ["O", 0.6333, 0.2692, 0.9641], ["O", 0.6989, 0.842, 0.8486], ["Mg", 0.4933, 0.3145, 0.8366], ["O", 0.7864, 0.2687, 0.8686], ["Mg", 0.6265, 0.6636, 0.8686], ["O", 0.1375, 0.7447, 0.8703], ["O", 0.828, 0.266, 0.8159], ["O", 0.8021, 0.6551, 0.8675], ["Si", 0.8895, 0.9784, 0.7752], ["O", 0.7843, 0.0564, 0.8955], ["O", 0.3132, 0.157, 0.9564], ["O", 0.7231, 0.4236, 0.837], ["N", 0.1357, 0.2724, 0.9587], ["O", 0.978, 0.9008, 0.7824], ["O", 0.6546, 0.8503, 0.6288], ["N", 0.5951, 0.7607, 0.9662], ["Mg", 0.2209, 0.6444, 0.7225], ["Si", 0.8112, 0.511, 0.6363], ["Si", 0.9408, 0.8383, 0.9392], ["N", 0.4945, 0.6256, 0.741], ["O", 0.0733, 0.4263, 0.6546], ["Si", 0.722, 0.2736, 0.8385], ["N", 0.3022, 0.004, 0.8915], ["O", 0.747, 0.6435, 0.8143], ["O", 0.2259, 0.7491, 0.9188], ["O", 0.2912, 0.1023, 0.7746], ["Si", 0.1789, 0.7007, 0.9518], ["N", 0.0957, 0.3749, 0.8045], ["Si", 0.3991, 0.3274, 0.646], ["Mg", 0.0817, 0.5263, 0.8268], ["O", 0.5166, 0.3255, 0.6677], ["O", 0.5411, 0.9894, 0.9659], ["N", 0.0074, 0.2957, 0.9023], ["Si", 0.6583, 0.9991, 0.638], ["Si", 0.351, 0.8132, 0.8063], ["Si", 0.1348, 0.3818, 0.7705], ["N", 0.0133, 0.2067, 0.6953], ["Si", 0.6602, 0.151, 0.9508], ["Mg", 0.3895, 0.0361, 0.8516], ["Mg", 0.0905, 0.4053, 0.9394], ["Si", 0.1191, 0.9434, 0.6428], ["Si", 0.6642, 0.1624, 0.7458], ["O", 0.9369, 0.0551, 0.7444], ["O", 0.3546, 0.909, 0.6717], ["O", 0.4447, 0.7022, 0.8608], ["Si", 0.1913, 0.8357, 0.6893], ["O", 0.8089, 0.1255, 0.6252], ["O", 0.2318, 0.5486, 0.7594], ["N", 0.5042, 0.9877, 0.625], ["Si", 0.4014, 0.6516, 0.7676], ["N", 0.6072, 0.1293, 0.918], ["O", 0.7155, 0.3213, 0.7571], ["O", 0.3037, 0.1623, 0.8392], ["Mg", 0.9265, 0.8458, 0.8801], ["Si", 0.6129, 0.9997, 0.9019], ["Mg", 0.3558, 0.7006, 0.897], ["O", 0.1662, 0.4806, 0.8585], ["Si", 0.5598, 0.8573, 0.8495], ["Mg", 0.8995, 0.2272, 0.6633], ["N", 0.981, 0.6443, 0.8235]]}, "structure_after_r2scan": {"lattice_angstrom": [[9.567, 5.524, 0.0], [-9.567, 5.524, 0.0], [0.0, 0.0, 47.736]], "sites_fractional": [["Ga", 0.9928, 0.5116, 0.5888], ["Ga", 0.1652, 0.835, 0.587], ["Ga", 0.9992, 0.998, 0.5884], ["Ga", 0.1634, 0.3351, 0.5824], ["Ga", 0.3234, 0.6695, 0.5913], ["Ga", 0.3395, 0.1691, 0.5878], ["Ga", 0.4958, 0.4949, 0.5885], ["Ga", 0.662, 0.8358, 0.5878], ["Ga", 0.4981, 0.0006, 0.5854], ["Ga", 0.6709, 0.3351, 0.5878], ["Ga", 0.8262, 0.6659, 0.5865], ["Ga", 0.8292, 0.166, 0.5875], ["N", 0.1639, 0.6685, 0.5735], ["N", 0.3336, 0.0041, 0.5728], ["N", 0.1673, 0.1683, 0.5754], ["N", 0.3306, 0.504, 0.5761], ["N", 0.4938, 0.8286, 0.5744], ["N", 0.5012, 0.3356, 0.5737], ["N", 0.6576, 0.6675, 0.575], ["N", 0.8338, 0.9993, 0.5748], ["N", 0.6661, 0.1655, 0.5731], ["N", 0.8297, 0.5039, 0.5721], ["N", 0.9961, 0.8324, 0.5743], ["N", 0.9961, 0.3374, 0.5761], ["Ga", 0.1666, 0.667, 0.5335], ["Ga", 0.3336, 0.0006, 0.5328], ["Ga", 0.1672, 0.1654, 0.5332], ["Ga", 0.335, 0.5032, 0.5337], ["Ga", 0.4986, 0.832, 0.5337], ["Ga", 0.501, 0.3338, 0.5334], ["Ga", 0.6655, 0.6669, 0.5337], ["Ga", 0.8332, 0.9994, 0.5337], ["Ga", 0.6662, 0.1669, 0.533], ["Ga", 0.8329, 0.5004, 0.5327], ["Ga", 0.9995, 0.8324, 0.5335], ["Ga", 0.9976, 0.3344, 0.5334], ["N", 0.0, 0.5, 0.52], ["N", 0.1667, 0.8333, 0.52], ["N", 0.0, 0.0, 0.52], ["N", 0.1667, 0.3333, 0.52], ["N", 0.3333, 0.6667, 0.52], ["N", 0.3333, 0.1667, 0.52], ["N", 0.5, 0.5, 0.52], ["N", 0.6667, 0.8333, 0.52], ["N", 0.5, 0.0, 0.52], ["N", 0.6667, 0.3333, 0.52], ["N", 0.8333, 0.6667, 0.52], ["N", 0.8333, 0.1667, 0.52], ["Ga", 0.0, 0.5, 0.479], ["Ga", 0.1667, 0.8333, 0.479], ["Ga", 0.0, 0.0, 0.479], ["Ga", 0.1667, 0.3333, 0.479], ["Ga", 0.3333, 0.6667, 0.479], ["Ga", 0.3333, 0.1667, 0.479], ["Ga", 0.5, 0.5, 0.479], ["Ga", 0.6667, 0.8333, 0.479], ["Ga", 0.5, 0.0, 0.479], ["Ga", 0.6667, 0.3333, 0.479], ["Ga", 0.8333, 0.6667, 0.479], ["Ga", 0.8333, 0.1667, 0.479], ["N", 0.1667, 0.6667, 0.4655], ["N", 0.3333, 1.0, 0.4655], ["N", 0.1667, 0.1667, 0.4655], ["N", 0.3333, 0.5, 0.4655], ["N", 0.5, 0.8333, 0.4655], ["N", 0.5, 0.3333, 0.4655], ["N", 0.6667, 0.6667, 0.4655], ["N", 0.8333, 1.0, 0.4655], ["N", 0.6667, 0.1667, 0.4655], ["N", 0.8333, 0.5, 0.4655], ["N", 0.0, 0.8333, 0.4655], ["N", 1.0, 0.3333, 0.4655], ["Ga", 0.1667, 0.6667, 0.4245], ["Ga", 0.3333, 1.0, 0.4245], ["Ga", 0.1667, 0.1667, 0.4245], ["Ga", 0.3333, 0.5, 0.4245], ["Ga", 0.5, 0.8333, 0.4245], ["Ga", 0.5, 0.3333, 0.4245], ["Ga", 0.6667, 0.6667, 0.4245], ["Ga", 0.8333, 1.0, 0.4245], ["Ga", 0.6667, 0.1667, 0.4245], ["Ga", 0.8333, 0.5, 0.4245], ["Ga", 0.0, 0.8333, 0.4245], ["Ga", 1.0, 0.3333, 0.4245], ["N", 0.0, 0.5, 0.4111], ["N", 0.1667, 0.8333, 0.4111], ["N", 0.0, 0.0, 0.4111], ["N", 0.1667, 0.3333, 0.4111], ["N", 0.3333, 0.6667, 0.4111], ["N", 0.3333, 0.1667, 0.4111], ["N", 0.5, 0.5, 0.4111], ["N", 0.6667, 0.8333, 0.4111], ["N", 0.5, 0.0, 0.4111], ["N", 0.6667, 0.3333, 0.4111], ["N", 0.8333, 0.6667, 0.4111], ["N", 0.8333, 0.1667, 0.4111], ["Ga", 0.0, 0.5, 0.3701], ["Ga", 0.1667, 0.8333, 0.3701], ["Ga", 0.0, 0.0, 0.3701], ["Ga", 0.1667, 0.3333, 0.3701], ["Ga", 0.3333, 0.6667, 0.3701], ["Ga", 0.3333, 0.1667, 0.3701], ["Ga", 0.5, 0.5, 0.3701], ["Ga", 0.6667, 0.8333, 0.3701], ["Ga", 0.5, 0.0, 0.3701], ["Ga", 0.6667, 0.3333, 0.3701], ["Ga", 0.8333, 0.6667, 0.3701], ["Ga", 0.8333, 0.1667, 0.3701], ["N", 0.1667, 0.6667, 0.3567], ["N", 0.3333, 1.0, 0.3567], ["N", 0.1667, 0.1667, 0.3567], ["N", 0.3333, 0.5, 0.3567], ["N", 0.5, 0.8333, 0.3567], ["N", 0.5, 0.3333, 0.3567], ["N", 0.6667, 0.6667, 0.3567], ["N", 0.8333, 1.0, 0.3567], ["N", 0.6667, 0.1667, 0.3567], ["N", 0.8333, 0.5, 0.3567], ["N", 0.0, 0.8333, 0.3567], ["N", 1.0, 0.3333, 0.3567], ["H", 0.3333, 1.0, 0.3354], ["H", 0.1667, 0.1667, 0.3354], ["H", 0.3333, 0.5, 0.3354], ["H", 0.5, 0.8333, 0.3354], ["H", 0.6667, 0.6667, 0.3354], ["H", 0.6667, 0.1667, 0.3354], ["H", 0.8333, 0.5, 0.3354], ["H", 0.0, 0.8333, 0.3354], ["H", 1.0, 0.3333, 0.3354], ["Ga", 0.0088, 0.5032, 0.9973], ["Ga", 0.168, 0.8343, 0.0023], ["Ga", 0.0024, 0.9955, 0.9988], ["Ga", 0.1634, 0.3215, 0.9969], ["Ga", 0.3354, 0.6697, 0.0026], ["Ga", 0.3342, 0.1654, 0.9972], ["Ga", 0.5037, 0.5065, 0.0045], ["Ga", 0.665, 0.8249, 0.0009], ["Ga", 0.5051, 0.9983, 0.0047], ["Ga", 0.6693, 0.3296, 0.0004], ["Ga", 0.8405, 0.6694, 0.9976], ["Ga", 0.8375, 0.1649, 0.9994], ["N", 0.1696, 0.6681, 0.0153], ["N", 0.3386, 0.0042, 0.0131], ["N", 0.1698, 0.1613, 0.0136], ["N", 0.3312, 0.4974, 0.0121], ["N", 0.5014, 0.8313, 0.0164], ["N", 0.5005, 0.3342, 0.0117], ["N", 0.6752, 0.6633, 0.0147], ["N", 0.8343, 0.9964, 0.0124], ["N", 0.6728, 0.1662, 0.0151], ["N", 0.8367, 0.5001, 0.0112], ["N", 0.0, 0.8309, 0.0142], ["N", 0.0022, 0.3323, 0.0124], ["Ga", 0.1661, 0.6663, 0.055], ["Ga", 0.3333, 0.0011, 0.0543], ["Ga", 0.1669, 0.1658, 0.0537], ["Ga", 0.331, 0.4987, 0.0542], ["Ga", 0.5001, 0.8328, 0.0559], ["Ga", 0.4994, 0.3317, 0.054], ["Ga", 0.6694, 0.6672, 0.0551], ["Ga", 0.8341, 0.0003, 0.0536], ["Ga", 0.6688, 0.1672, 0.0551], ["Ga", 0.835, 0.5013, 0.053], ["Ga", 0.9991, 0.8331, 0.0544], ["Ga", 0.0004, 0.3337, 0.0532], ["N", 0.0, 0.5, 0.0678], ["N", 0.1667, 0.8333, 0.0678], ["N", 0.0, 0.0, 0.0678], ["N", 0.1667, 0.3333, 0.0678], ["N", 0.3333, 0.6667, 0.0678], ["N", 0.3333, 0.1667, 0.0678], ["N", 0.5, 0.5, 0.0678], ["N", 0.6667, 0.8333, 0.0678], ["N", 0.5, 0.0, 0.0678], ["N", 0.6667, 0.3333, 0.0678], ["N", 0.8333, 0.6667, 0.0678], ["N", 0.8333, 0.1667, 0.0678], ["Ga", 0.0, 0.5, 0.1088], ["Ga", 0.1667, 0.8333, 0.1088], ["Ga", 0.0, 0.0, 0.1088], ["Ga", 0.1667, 0.3333, 0.1088], ["Ga", 0.3333, 0.6667, 0.1088], ["Ga", 0.3333, 0.1667, 0.1088], ["Ga", 0.5, 0.5, 0.1088], ["Ga", 0.6667, 0.8333, 0.1088], ["Ga", 0.5, 0.0, 0.1088], ["Ga", 0.6667, 0.3333, 0.1088], ["Ga", 0.8333, 0.6667, 0.1088], ["Ga", 0.8333, 0.1667, 0.1088], ["N", 0.1667, 0.6667, 0.1222], ["N", 0.3333, 1.0, 0.1222], ["N", 0.1667, 0.1667, 0.1222], ["N", 0.3333, 0.5, 0.1222], ["N", 0.5, 0.8333, 0.1222], ["N", 0.5, 0.3333, 0.1222], ["N", 0.6667, 0.6667, 0.1222], ["N", 0.8333, 1.0, 0.1222], ["N", 0.6667, 0.1667, 0.1222], ["N", 0.8333, 0.5, 0.1222], ["N", 0.0, 0.8333, 0.1222], ["N", 1.0, 0.3333, 0.1222], ["Ga", 0.1667, 0.6667, 0.1632], ["Ga", 0.3333, 1.0, 0.1632], ["Ga", 0.1667, 0.1667, 0.1632], ["Ga", 0.3333, 0.5, 0.1632], ["Ga", 0.5, 0.8333, 0.1632], ["Ga", 0.5, 0.3333, 0.1632], ["Ga", 0.6667, 0.6667, 0.1632], ["Ga", 0.8333, 1.0, 0.1632], ["Ga", 0.6667, 0.1667, 0.1632], ["Ga", 0.8333, 0.5, 0.1632], ["Ga", 0.0, 0.8333, 0.1632], ["Ga", 1.0, 0.3333, 0.1632], ["N", 0.0, 0.5, 0.1766], ["N", 0.1667, 0.8333, 0.1766], ["N", 0.0, 0.0, 0.1766], ["N", 0.1667, 0.3333, 0.1766], ["N", 0.3333, 0.6667, 0.1766], ["N", 0.3333, 0.1667, 0.1766], ["N", 0.5, 0.5, 0.1766], ["N", 0.6667, 0.8333, 0.1766], ["N", 0.5, 0.0, 0.1766], ["N", 0.6667, 0.3333, 0.1766], ["N", 0.8333, 0.6667, 0.1766], ["N", 0.8333, 0.1667, 0.1766], ["Ga", 0.0, 0.5, 0.2176], ["Ga", 0.1667, 0.8333, 0.2176], ["Ga", 0.0, 0.0, 0.2176], ["Ga", 0.1667, 0.3333, 0.2176], ["Ga", 0.3333, 0.6667, 0.2176], ["Ga", 0.3333, 0.1667, 0.2176], ["Ga", 0.5, 0.5, 0.2176], ["Ga", 0.6667, 0.8333, 0.2176], ["Ga", 0.5, 0.0, 0.2176], ["Ga", 0.6667, 0.3333, 0.2176], ["Ga", 0.8333, 0.6667, 0.2176], ["Ga", 0.8333, 0.1667, 0.2176], ["N", 0.1667, 0.6667, 0.231], ["N", 0.3333, 1.0, 0.231], ["N", 0.1667, 0.1667, 0.231], ["N", 0.3333, 0.5, 0.231], ["N", 0.5, 0.8333, 0.231], ["N", 0.5, 0.3333, 0.231], ["N", 0.6667, 0.6667, 0.231], ["N", 0.8333, 1.0, 0.231], ["N", 0.6667, 0.1667, 0.231], ["N", 0.8333, 0.5, 0.231], ["N", 0.0, 0.8333, 0.231], ["N", 1.0, 0.3333, 0.231], ["H", 0.3333, 1.0, 0.2524], ["H", 0.1667, 0.1667, 0.2524], ["H", 0.3333, 0.5, 0.2524], ["H", 0.5, 0.8333, 0.2524], ["H", 0.6667, 0.6667, 0.2524], ["H", 0.6667, 0.1667, 0.2524], ["H", 0.8333, 0.5, 0.2524], ["H", 0.0, 0.8333, 0.2524], ["H", 1.0, 0.3333, 0.2524], ["O", 0.2235, 0.2991, 0.7627], ["Mg", 0.2432, 0.1434, 0.8789], ["Mg", 0.6504, 0.7102, 0.9303], ["O", 0.2396, 0.5176, 0.9126], ["Mg", 0.9277, 0.0894, 0.9264], ["Si", 0.4426, 0.4209, 0.8855], ["Mg", 0.3313, 0.5246, 0.8315], ["O", 0.1224, 0.6736, 0.6745], ["N", 0.7138, 0.8723, 0.7774], ["N", 0.1214, 0.9337, 0.6772], ["N", 0.059, 0.536, 0.9599], ["N", 0.0198, 0.9895, 0.9595], ["Si", 0.9392, 0.1816, 0.7271], ["O", 0.7141, 0.5708, 0.7609], ["O", 0.6709, 0.0738, 0.6684], ["O", 0.7848, 0.5223, 0.6699], ["Mg", 0.1868, 0.3893, 0.6818], ["O", 0.544, 0.8017, 0.6962], ["Si", 0.1115, 0.7939, 0.8394], ["O", 0.5208, 0.0855, 0.7291], ["O", 0.1604, 0.8224, 0.9643], ["Si", 0.1628, 0.4062, 0.8877], ["Mg", 0.5552, 0.1852, 0.6466], ["Si", 0.6473, 0.4083, 0.7479], ["N", 0.4212, 0.8119, 0.7709], ["O", 0.4612, 0.2925, 0.8935], ["Mg", 0.6314, 0.6693, 0.6469], ["Mg", 0.3193, 0.0003, 0.7419], ["Mg", 0.4364, 0.149, 0.9198], ["Si", 0.4867, 0.6423, 0.705], ["O", 0.2681, 0.6479, 0.8136], ["N", 0.9828, 0.568, 0.6257], ["O", 0.0078, 0.3186, 0.7484], ["O", 0.1278, 0.1141, 0.9138], ["O", 0.0363, 0.8178, 0.9135], ["O", 0.057, 0.9045, 0.8466], ["Mg", 0.1866, 0.0315, 0.8101], ["Si", 0.6348, 0.47, 0.686], ["O", 0.8435, 0.7032, 0.9588], ["O", 0.9322, 0.0994, 0.7979], ["O", 0.5356, 0.5648, 0.903], ["N", 0.4865, 0.3649, 0.7597], ["Mg", 0.6584, 0.7474, 0.8104], ["Si", 0.8225, 0.5957, 0.8381], ["O", 0.8394, 0.8574, 0.9172], ["O", 0.2854, 0.16, 0.7241], ["N", 0.217, 0.8183, 0.7226], ["N", 0.5332, 0.8387, 0.9176], ["N", 0.47, 0.5824, 0.7931], ["Si", 0.1172, 0.5848, 0.6464], ["O", 0.5648, 0.1763, 0.8329], ["N", 0.2625, 0.8853, 0.82], ["Si", 0.5412, 0.5394, 0.7653], ["Si", 0.3171, 0.2295, 0.755], ["Mg", 0.1455, 0.1185, 0.6953], ["O", 0.7779, 0.6349, 0.6243], ["Si", 0.1849, 0.8434, 0.8987], ["Si", 0.5067, 0.8282, 0.9522], ["O", 0.4874, 0.4724, 0.8523], ["Si", 0.3405, 0.8616, 0.6384], ["Si", 0.8843, 0.2022, 0.878], ["Mg", 0.8921, 0.7028, 0.7862], ["N", 0.5271, 0.8881, 0.817], ["Si", 0.1658, 0.1448, 0.9469], ["O", 0.8125, 0.1578, 0.9593], ["Si", 0.9605, 0.2297, 0.8168], ["N", 0.2854, 0.6884, 0.6303], ["O", 0.0239, 0.9898, 0.6266], ["N", 0.5746, 0.5803, 0.6852], ["O", 0.651, 0.082, 0.7754], ["Mg", 0.5333, 0.9645, 0.6995], ["O", 0.3134, 0.5613, 0.7], ["O", 0.3777, 0.1959, 0.6262], ["O", 0.2628, 0.2854, 0.6633], ["O", 0.2713, 0.3457, 0.8825], ["O", 0.6613, 0.4125, 0.7146], ["O", 0.5468, 0.9671, 0.8694], ["N", 0.2093, 0.8876, 0.6248], ["Si", 0.5954, 0.921, 0.7832], ["O", 0.4717, 0.4749, 0.6279], ["O", 0.776, 0.1516, 0.7249], ["O", 0.3394, 0.7286, 0.9636], ["O", 0.9513, 0.1764, 0.8494], ["N", 0.7059, 0.3458, 0.6254], ["O", 0.6375, 0.2679, 0.9642], ["O", 0.6996, 0.8403, 0.8488], ["Mg", 0.4959, 0.3146, 0.8341], ["O", 0.7862, 0.2654, 0.8686], ["Mg", 0.6272, 0.6584, 0.8673], ["O", 0.1386, 0.743, 0.8704], ["O", 0.8415, 0.2811, 0.8163], ["O", 0.8057, 0.6557, 0.8679], ["Si", 0.8883, 0.9757, 0.7747], ["O", 0.7819, 0.0507, 0.8945], ["O", 0.3168, 0.1567, 0.9572], ["O", 0.7248, 0.4244, 0.8379], ["N", 0.1447, 0.2767, 0.9593], ["O", 0.9794, 0.9017, 0.7827], ["O", 0.6545, 0.8494, 0.629], ["N", 0.5919, 0.7547, 0.9663], ["Mg", 0.2262, 0.6447, 0.7239], ["Si", 0.8125, 0.5103, 0.6366], ["Si", 0.9472, 0.8398, 0.9396], ["N", 0.4949, 0.6221, 0.741], ["O", 0.0766, 0.425, 0.6541], ["Si", 0.7266, 0.2765, 0.8383], ["N", 0.3063, 0.0028, 0.8917], ["O", 0.7479, 0.643, 0.8149], ["O", 0.2263, 0.7469, 0.9188], ["O", 0.2934, 0.1006, 0.7748], ["Si", 0.1784, 0.6971, 0.9513], ["N", 0.1062, 0.3708, 0.8049], ["Si", 0.4024, 0.3275, 0.6467], ["Mg", 0.0793, 0.5216, 0.826], ["O", 0.5194, 0.3245, 0.6683], ["O", 0.5439, 0.9878, 0.9659], ["N", 0.0068, 0.2867, 0.9018], ["Si", 0.6577, 0.9979, 0.6384], ["Si", 0.3516, 0.8101, 0.8061], ["Si", 0.1376, 0.3774, 0.7705], ["N", 0.0157, 0.2076, 0.6957], ["Si", 0.6637, 0.1498, 0.9504], ["Mg", 0.395, 0.0356, 0.8515], ["Mg", 0.0862, 0.3976, 0.9389], ["Si", 0.1172, 0.9408, 0.6432], ["Si", 0.6662, 0.1609, 0.7463], ["O", 0.9377, 0.0516, 0.7439], ["O", 0.3553, 0.9081, 0.6717], ["O", 0.444, 0.6979, 0.8604], ["Si", 0.1923, 0.8334, 0.6894], ["O", 0.8083, 0.1239, 0.6255], ["O", 0.2325, 0.5447, 0.7597], ["N", 0.5045, 0.9875, 0.6253], ["Si", 0.4023, 0.6477, 0.7679], ["N", 0.6097, 0.1271, 0.9179], ["O", 0.7187, 0.3201, 0.7575], ["O", 0.3091, 0.162, 0.8395], ["Mg", 0.9287, 0.8472, 0.8796], ["Si", 0.6122, 0.9967, 0.9014], ["Mg", 0.3541, 0.6961, 0.8963], ["O", 0.1609, 0.4773, 0.8586], ["Si", 0.5591, 0.8533, 0.8493], ["Mg", 0.9022, 0.2262, 0.6639], ["N", 0.9829, 0.6436, 0.8235]]}, "definitions": "The barrier for holes is the channel's valence edge less the insulator's, and that for electrons is the insulator's conduction edge less the channel's. By our own rule, the glass's valence edge passes over one filled level for every 20 anions, which in oxides usually puts it 0.2 to 0.7 eV under the highest, and with nitrogen can put it further. Its conduction edge passes over up to as many empty levels that are spread over fewer than ten atoms.", "run_times": ["r²SCAN and HSE06 on the channel's crystal (4 atoms): 11 s on 16 vCPUs (Intel Xeon).", "melt, quench and vibrations of the glass with PET-MAD, 6 runs (127 atoms): 1,802 to 2,136 s each on 4 vCPUs (AMD EPYC, Intel Xeon).", "r²SCAN relaxation of the glass in the DFT code, 6 runs (127 atoms): 93 to 500 s each on 16 vCPUs (AMD EPYC, Intel Xeon).", "levels of the glass in the DFT code, once with HSE06 and twice with dielectric-dependent PBE0, 6 runs (127 atoms): 211 to 695 s each on 16 vCPUs (AMD EPYC, Intel Xeon).", "melt and quench of the insulator on the channel with PET-MAD, 10 runs (312 atoms): 674 to 1,185 s each on 16 vCPUs (AMD EPYC, Intel Xeon).", "r²SCAN relaxation of the stack in the DFT code, 10 runs (402 atoms): 386 to 932 s each on 16 vCPUs (AMD EPYC, Intel Xeon)."]}